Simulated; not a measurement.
{"formula": "NbRuTe", "space_group": "R-3m", "property": "electric field gradients and quadrupole couplings", "method": {"name": "r²SCAN+rVV10", "program": "dft", "known_error": "In our tests on 74 crystals, 83 quadrupole couplings of various elements lay typically 10% from the measured ones, and within 25% four times in five, though small ones can be far off."}, "notes": ["The gradients are for atoms at rest. Vzz is the tensor's principal value of largest size. A coupling is the size of eQVzz/h, for the isotope's tabulated quadrupole moment Q (Stone, IAEA, INDC(NDS)-0833, 2021).", "Spin–orbit coupling is left out, which can move the gradients at and beside Te. In our tests it moved some heavy elements' by next to nothing, and Bi's in Bi₂Se₃ by over half."], "caution": "Some of these results are doubtful; see the notes after them.", "structure": {"cell": {"a": 4.429, "c": 24.269}, "sites": [["Ru", "6c", 0, 0, 0.1051], ["Nb", "6c", 0, 0, 0.2049], ["Te", "6c", 0, 0, 0.3963]], "relaxed_in": "r²SCAN+rVV10", "starting_structure": "a calculated one from the Alexandria database"}, "values": {"sites": {"Ru": {"Vzz_1e21_V_per_m2": 13.8, "asymmetry": 0.0, "isotope": "101Ru", "quadrupole_coupling_size_MHz": 154, "highest_NQR_line_MHz": 46.1}, "Nb": {"Vzz_1e21_V_per_m2": 9.02, "asymmetry": 0.0, "Vzz_axis": "along c (towards a neighbouring Ru)", "isotope": "93Nb", "quadrupole_coupling_size_MHz": 69.8, "highest_NQR_line_MHz": 11.6}, "Te": {"Vzz_1e21_V_per_m2": -8.72, "asymmetry": 0.0}}}, "ground_state": {"method": "r²SCAN+rVV10", "program": "dft", "energy_above_hull_meV_per_atom": 84, "magnetic_order": "none"}, "notes_on_the_results": {"notes": ["By Löwdin's projections, Nb's d orbitals hold 4.13 electrons, and dxy + dx²−y² − (dxz + dyz)/2 − dz² is +0.14, with z along the axis of Vzz. These counts move charge from anions to cations, so they compare only between sites with like neighbours, and to about 0.03 electron. A positive imbalance makes Vzz more positive, but uneven p orbitals, which aren't counted, often outweigh it.", "At Ru and Te, a coarser mesh of k-points may change the gradient by up to a quarter, or by 0.04 × 10²¹ V/m² where it is small."]}, "run_times": {"this_property": ["r²SCAN+rVV10 single point with electric field gradients, 2 runs (6 atoms): 8 s (1,372 k-points) and 15 s (3,200 k-points) on 16 vCPUs (AMD EPYC).", "r²SCAN+rVV10 single point (6 atoms, 722 k-points): 25 s on 4 vCPUs (AMD EPYC).", "Together these used 7.8 vCPU-minutes."]}}